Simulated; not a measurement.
{"formula": "InAlCr2O6", "space_group": "R3", "property": "electric field gradients and quadrupole couplings", "method": {"name": "r²SCAN+U (U = 1 eV on Cr)", "program": "dft", "known_error": "In our tests on 74 crystals, none a known magnet or with a U, 83 quadrupole couplings lay typically 10% from the measured ones, but small ones can be far off, and in four salts with nearly degenerate d orbitals Fe's Mössbauer splittings were mostly 1.6 to 3 times too large."}, "notes": ["The gradients are for atoms at rest. Vzz is the tensor's principal value of largest size. A coupling is the size of eQVzz/h, for the isotope's tabulated quadrupole moment Q (Stone, IAEA, INDC(NDS)-0833, 2021). A site's number counts its element's sites in the structure's order.", "Spin–orbit coupling is left out, which can move the gradients at and beside In. In our tests it moved some heavy elements' by next to nothing, and Bi's in Bi₂Se₃ by over half.", "The gradients are those of the magnetic state, whose order, uneven filling of the orbitals or slight distortion can give a site a gradient or an asymmetry that the structure's symmetry forbids. Where it makes a site's atoms differ, the largest is given. An NQR line leaves out the hyperfine field of that order, which would split it.", "The remaining notes are on the crystal's structure and ground state.", "In our tests on oxides, the gap in r²SCAN with a U missed measured ones by 0.5 eV on average, and was about as often too wide as too narrow.", "r²SCAN+U can choose the wrong magnetic order, or give one to a crystal that really has none."], "structure": {"cell": {"a": 5.071, "c": 13.647}, "sites": [["In", "3a", 0, 0, 0], ["Al", "3a", 0, 0, 0.4881], ["Cr", "3a", 0, 0, 0.2864], ["Cr", "3a", 0, 0, 0.7921], ["O", "9b", 0.0179, 0.3449, 0.5491], ["O", "9b", 0.0269, 0.7285, 0.3906]], "relaxed_in": "r²SCAN+U (U = 1 eV on Cr)", "starting_structure": "a calculated one from the Alexandria database"}, "values": {"sites": {"In": {"Vzz_1e21_V_per_m2": 7.52, "asymmetry": 0.0, "isotope": "115In", "quadrupole_coupling_size_MHz": 140, "highest_NQR_line_MHz": 23.4}, "Al": {"Vzz_1e21_V_per_m2": 0.57, "asymmetry": 0.0, "Vzz_axis": "along c", "isotope": "27Al", "quadrupole_coupling_size_MHz": 2.03, "highest_NQR_line_MHz": 0.609}, "Cr1": {"Vzz_1e21_V_per_m2": -0.42, "asymmetry": 0.0, "isotope": "53Cr", "quadrupole_coupling_size_MHz": 1.51, "highest_NQR_line_MHz": 0.753}, "Cr2": {"Vzz_1e21_V_per_m2": 1.0, "asymmetry": 0.0, "isotope": "53Cr", "quadrupole_coupling_size_MHz": 3.64, "highest_NQR_line_MHz": 1.82}, "O1": {"Vzz_1e21_V_per_m2": -3.94, "asymmetry": 0.39, "isotope": "17O", "quadrupole_coupling_size_MHz": 2.44, "highest_NQR_line_MHz": 0.711}, "O2": {"Vzz_1e21_V_per_m2": -4.44, "asymmetry": 0.56, "isotope": "17O", "quadrupole_coupling_size_MHz": 2.75, "highest_NQR_line_MHz": 0.781}}}, "ground_state": {"method": "r²SCAN+U", "program": "dft", "energy_above_hull_meV_per_atom": 54, "magnetic_order": "ferromagnetic"}, "notes_on_the_results": {"notes": ["By Löwdin's projections, Al's p orbital along the axis of Vzz holds 0.43 electrons, and the two across it 0.44 each on average. These counts move charge from anions to cations, so they compare only between sites with like neighbours, and to about 0.03 electron. In our tests an imbalance of under 0.2 electron followed the gradient poorly."]}, "run_times": {"this_property": ["r²SCAN+U single point with electric field gradients (10 atoms, 8×8×8 k-mesh, spin-polarised): 25 s on 16 vCPUs (AMD EPYC).", "r²SCAN+U single point (10 atoms, 8×8×8 k-mesh, spin-polarised): 25 s on 16 vCPUs (AMD EPYC).", "Together these used 13 vCPU-minutes."]}}